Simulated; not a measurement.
{"formula": "KTl4F5", "space_group": "I4/m", "property": "Bader charges", "method": {"name": "r²SCAN, with Bader's analysis of the density", "program": "our DFT code", "known_error": "In our tests on over 100 crystals, our DFT code's and VASP's mean charges of an element differed by 0.01 e in the median, and by about 0.3 e at most, in perchlorates, where our DFT code's match a calculation with all the electrons."}, "notes": ["A Bader charge is not an oxidation state: in a salt it's usually smaller, and in an alloy it also counts how the atoms share the space.", "Our own script averages the atoms' charges, and gives any maximum of the density on a bond between two like atoms of a non-metal or metalloid to those atoms.", "The values leave out spin–orbit coupling.", "The remaining notes are on the crystal's structure and ground state.", "Without spin–orbit coupling, the gap in r²SCAN of a halide of Tl or Pb is typically about 10% too narrow.", "With spin–orbit coupling a gap in r²SCAN is usually too narrow, so it needn't be nearer the real one than the gap without."], "structure": {"cell": {"a": 9.09, "c": 5.169}, "sites": [["K", "2a", 0, 0, 0], ["Tl", "8h", 0.2038, 0.4114, 0], ["F", "2b", 0, 0, 0.5], ["F", "8h", 0.1456, 0.7548, 0]], "relaxed_in": "r²SCAN", "starting_structure": "a calculated one from the Alexandria database"}, "values": {"mean_charges_e": {"K": 0.87, "Tl": 0.81, "F": -0.82}, "mean_basin_volumes_Å3": {"K": 17.9, "Tl": 29.3, "F": 15.7}}, "ground_state": {"method": "r²SCAN", "program": "our DFT code", "energy_above_hull_meV_per_atom": 37, "magnetic_order": "none"}, "run_times": {"this_property": ["Our DFT code, r²SCAN single point with Bader charges (10 atoms, 160 k-points): 13 s on 4 vCPUs (Intel Xeon)."]}}